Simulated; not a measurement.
{"formula": "MgTi2O5", "space_group": "Cmcm", "property": "the elastic constants, and the bulk, shear and Young's moduli", "method": {"name": "small strains, starting from the crystal as relaxed in SCAN", "program": "VASP 6.6.1", "run_in": "SCAN", "as_run": ["VASP strained the relaxed crystal, in SCAN."], "in_general": "The cell is strained slightly along each independent direction, its atoms are relaxed, and the elastic constants are read from the stresses, in the ground state's own method and magnetic order. The moduli are Hill's means for a dense polycrystal at 0 K. They say how a perfect crystal gives at first, and nothing of when it yields or breaks. Our DFT code, VASP or ABINIT gives the forces and stresses, and our own scripts fit the constants to them. Outside our DFT code they also relax the atoms, and they correct VASP's stress for its cutoff.", "caveats": ["Real samples have Mg and Ti partly exchanged. This is the fully ordered structure."]}, "notes": ["VASP strained the relaxed crystal, in SCAN."], "values": {"bulk_modulus_in_GPa": 180, "shear_modulus_in_GPa": 80, "Young's_modulus_in_GPa": 210}, "structure": {"cell": {"a": 3.723, "b": 9.695, "c": 9.983}, "sites": [["Mg", "4c", 0, 0.1959, 0.25], ["Ti", "8f", 0, 0.133, 0.5672], ["O", "4c", 0, 0.7823, 0.25], ["O", "8f", 0, 0.0464, 0.1131], ["O", "8f", 0, 0.3135, 0.0626]], "relaxed_in": "SCAN", "starting_structure": "a calculated one from the Materials Project"}, "notes_on_the_results": {"notes": ["Elastic constants in GPa (atoms relaxed under strains of about 1%, x along a and y in the plane of a and b): C₁₁ = 334, C₁₂ = 161, C₁₃ = 116, C₂₂ = 301, C₂₃ = 93.7, C₃₃ = 271, C₄₄ = 82.9, C₅₅ = 92.6, C₆₆ = 56.1.", "A polycrystal, by Hill's mean: bulk modulus 180 GPa, shear modulus 80.3 GPa, Young's modulus 210 GPa, Poisson's ratio 0.31."]}, "run_times": {"this_calculation": ["The learned potential PET-OMat, finite-difference Hessian to precondition DFT's relaxation, 7 runs (16 atoms): 7 to 13 s each on 4 vCPUs (Intel Xeon), summing to 56 s.", "VASP, SCAN relaxation in a fixed cell for the elastic constants, 7 runs (16 atoms, 108 k-points): from 4.0 min (2 steps) to 14 min (6 steps) on 16 vCPUs, summing to 62 min.", "Together these used 17 vCPU-hours."]}}